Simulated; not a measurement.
{"formula": "Al3BC3", "space_group": "P6_3cm", "property": "point defect", "of": {"defect": "C on B's site", "site": ["B", "4b", "1/3", "2/3", 0.2608]}, "method": {"name": "HSE06 supercell at one k-point, with the atoms held where r²SCAN left them after a search in PBEsol, and corrected for its size", "program": "VASP 6.6.1, with our DFT code for the band gap and the permittivities, and pydefect 0.10.1 for the correction"}, "notes": ["VASP then ran HSE06 on six of the defect's structures and on the perfect cell, with the atoms held. Those are the states that were stable in r²SCAN or might become so, and the hybrid hasn't tested any other charge. The valence-band top is the perfect cell's highest level, moved by r²SCAN's step from its k-point to the true top, and the gap of 2.6 eV is HSE06's by our DFT code.", "Only the nearest neighbours are listed, so longer bonds may be left out.", "The remaining notes are on the crystal's structure and ground state.", "The gap in r²SCAN is typically 20 to 30% too narrow, by our tests."], "caution": "Some of these results are doubtful; see the notes after them.", "values": {"host_band_gap_eV": 2.58, "stable_charges": null, "transition_levels": [{"charges": "+1/-2", "above_valence_band_eV": null, "below_conduction_band_eV": null}, {"charges": "-2/-3", "above_valence_band_eV": null, "below_conduction_band_eV": null}]}, "structure": {"cell": {"a": 5.901, "c": 15.854}, "sites": [["Al", "2a", 0, 0, 0], ["Al", "4b", "1/3", "2/3", 0.0288], ["Al", "6c", 0.3201, 0, 0.1442], ["Al", "6c", 0.3474, 0, 0.8894], ["B", "2a", 0, 0, 0.2767], ["B", "4b", "1/3", "2/3", 0.2608], ["C", "2a", 0, 0, 0.186], ["C", "2a", 0, 0, 0.3665], ["C", "4b", "1/3", "2/3", 0.1702], ["C", "4b", "1/3", "2/3", 0.3512], ["C", "6c", 0.3331, 0, 0.0169]], "relaxed_in": "r²SCAN", "starting_structure": "a calculated one from the Alexandria database"}, "ground_state": {"method": "r²SCAN", "program": "our DFT code", "energy_above_hull_meV_per_atom": 0, "magnetic_order": "none"}, "notes_on_the_results": {"notes": ["Charges from +1 to −3 were calculated, in a supercell of 126 atoms whose images lie 10.2 Å apart. There, at one mean-value k-point, away from Γ, VASP relaxed 15 defect structures with PBEsol, and then, with r²SCAN, the best at each charge that the defect held. A relaxation stops, often at its first step in the second functional, once it is predicted to gain under 4 meV more in the first or 8 meV in the second, and that gain is counted. One that runs out of steps may have up to 50 meV left. The size correction (after Kumagai and Oba) uses a static permittivity of 8.8 to 16.7 by axis. Of two sites it is on the one that is lowest at a charge of +1, by 0.13 eV in PBEsol. Its other charges were started only there, and on another site its levels may differ.", "The study in r²SCAN has these doubts. At a charge of 0 the electron is loosely trapped. In our tests such ones came out up to 1.1 eV deeper than in HSE06, so that charge's energy and levels aren't settled. The closed shell at a charge of −1 came out unstable beside a stable open one, from whose structure it wasn't started. So a lower form or spin of it may have been missed, and its energy and levels aren't settled. Whether a charge more negative than 0 is stable isn't known, since that turns on an energy that this method can't give. The hybrid ran only on its structures, so a level beside a charge of −1 isn't settled here either.", "As the Fermi level rises through the gap, the defect's charge seems to go from +1 to −2, then −3. (+1/−2) isn't settled: at a charge of 0, the study in r²SCAN, with self-interaction taken out, traps its electron, and the hybrid binds it less than that study does, and by under 0.6 eV if at all, on a structure from that study. Whatever that state's energy, the charges +1 and −1 cross 2.27 eV above the valence-band top and 0.31 eV below the conduction-band bottom, so the donor level is at least that deep. The charge of −2 may not be stable at all, since the state at a charge of 0 may lie lower. (−2/−3) isn't settled, and came out 2.47 eV above the valence-band top and 0.10 eV below the conduction-band bottom.", "Counting from the valence-band top, the study from r²SCAN's energies, in the same gap, has (+1/0) at 2.16 eV; (0/−2) at 2.42 eV; (−2/−3) at 2.55 eV. That study's energy at a charge of 0 isn't plain r²SCAN's, whose self-interaction tends to spread a carrier. The trapped electron's energy is taken from its orbital, as calculated in the same structure without that carrier. Not all of that study's levels are settled.", "At a charge of +1, it has 2 C at 1.32 Å, where B had 2 C at 1.43 Å. At a charge of −2, with one unpaired electron and 42% of the atoms' spin on one C, it has 2 C at 1.51 Å and 1 B at 1.73 Å, where B had 2 C at 1.43 Å, and lies 0.8 Å off the site, and one B atom has moved 0.8 Å towards the defect's site. At a charge of −3, it has 2 C at 1.57 Å and 1 B at 1.62 Å, where B had 2 C at 1.43 Å, and lies 0.9 Å off the site, and one B atom has moved 0.9 Å towards the defect's site.", "With self-interaction taken out, the study in r²SCAN traps an electron 0.41 eV from the conduction-band bottom, at a charge of 0. Methods can differ by half an eV or more on such a carrier, even on one structure.", "That near the conduction-band bottom, and at so high a charge, (−2/−3) may not lie in the gap at all, given the error of the correction for the cell's size.", "These further numbers aren't settled. A state at a charge of 0 isn't counted, since a carrier is bound less than in r²SCAN with its self-interaction taken out. If it is counted, then by HSE06's own states, at +1, 0, −1, −2 and −3, (+1/−2) lies 0.33 eV below the conduction-band bottom, and the metastable (+1/0) lies 0.15 eV below the conduction-band bottom.", "HSE06 often makes so wide a gap too narrow, by a few tenths of an eV or, in the widest, by over 2 eV, so levels may lie further from one edge or both than is given, and one just inside the true gap may be missed."], "on_the_method": {"known_error": "This sort of defect wasn't checked systematically, but donors' levels deeper than 0.1 eV were 0.3 eV from measured ones on average, and anion vacancies' 0.5 eV."}}, "run_times": {"this_property": ["Our DFT code, r²SCAN single point (42 atoms, 32 k-points): 20 s on 4 vCPUs (Intel Xeon).", "Our DFT code, HSE06 single point with band energies (42 atoms, 32 k-points, bands at 1 k-point): 2.8 min on 16 vCPUs (Intel Xeon).", "Our DFT code, r²SCAN single point with band energies (42 atoms, 50 k-points, bands at 4 k-points): 18 s on 16 vCPUs (Intel Xeon).", "Our DFT code, r²SCAN DFPT Γ-point phonons, permittivity and Born charges with their ground state (42 atoms, 50 k-points, further k-points of its own for the field's response): 4.0 min on 16 vCPUs (Intel Xeon).", "pydefect, finite-size charge corrections, 24 runs: 2 to 8 s each on 4 vCPUs (AMD EPYC), summing to 93 s.", "Its runs, timed or not, include those on the perfect crystal, and the semilocal search for the defect's structures."]}}